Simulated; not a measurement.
{"formula": "C20H14BN", "space_group": "P2_1", "property": "orbital make-up of the electronic states", "method": {"name": "r²SCAN+rVV10, with Löwdin's projections of the states", "program": "our DFT code", "known_error": "In our tests on 61 crystals, our DFT code and VASP agreed within 0.05 eV on a centre and 1 point on a share nine times in ten, but another choice of orbitals often changes a share by 10 to 60% of itself, and typically moves a centre by 0.1 eV, or by 0.3 for an early metal's d and 0.7 for a metal's p."}, "notes": ["Our DFT code projects the states on free atoms' orbitals, made orthogonal by Löwdin's method, and our own script averages over energy, so counts and shares are approximate.", "A shell's centre is the mean energy of the middle 80% of its filled states, over all its element's atoms, and its marks are the means around their 10% and 90% points. Its count includes its share of the bonds, so a formally empty shell has one too.", "Energies are from the valence-band top, and states are counted down to −12 eV. A shell may have gaps between its marks, so its centre is a mean and needn't be a level. Weight in a distant band can pull a mark far out, and the centre too.", "The shares of the highest filled and the lowest empty state are means over any states that are degenerate with them. Those within 0.3 eV can differ, since a flatter band nearby can outweigh that state.", "The rest of the states lies in shells that aren't named, such as most elements' outer s, or in no orbital, as between the atoms.", "The remaining notes are on the crystal's structure and ground state.", "In a crystal of molecules, the gap in r²SCAN+rVV10 was typically 35 to 45% narrower than by G₀W₀ in our tests."], "caution": "Some of these results are doubtful; see the notes after them.", "structure": {"cell": {"a": 8.046, "b": 6.235, "c": 13.313, "beta": 94.58}, "sites": [["C", "2a", 0.031, 0.0035, 0.2651], ["C", "2a", 0.0402, 0.1247, 0.6377], ["C", "2a", 0.0653, 0.772, 0.4112], ["C", "2a", 0.0766, 0.3548, 0.7858], ["C", "2a", 0.1005, 0.9626, 0.3618], ["C", "2a", 0.1146, 0.5759, 0.9349], ["C", "2a", 0.1125, 0.1609, 0.7357], ["C", "2a", 0.1657, 0.6122, 0.0324], ["C", "2a", 0.2201, 0.0016, 0.7831], ["C", "2a", 0.2564, 0.4589, 0.0953], ["C", "2a", 0.2887, 0.0245, 0.8788], ["C", "2a", 0.2998, 0.5, 0.1964], ["C", "2a", 0.3025, 0.261, 0.0502], ["C", "2a", 0.3915, 0.3499, 0.2566], ["C", "2a", 0.3915, 0.1117, 0.1103], ["C", "2a", 0.414, 0.5499, 0.628], ["C", "2a", 0.4387, 0.1508, 0.2129], ["C", "2a", 0.4436, 0.3917, 0.3588], ["C", "2a", 0.4602, 0.7467, 0.5852], ["C", "2a", 0.4652, 0.5026, 0.7263], ["H", "2a", 0.0479, 0.7, 0.8923], ["H", "2a", 0.0649, 0.1519, 0.23], ["H", "2a", 0.0685, -0.0253, 0.6015], ["H", "2a", 0.1208, 0.7382, 0.4864], ["H", "2a", 0.1377, 0.7672, 0.0635], ["H", "2a", 0.1848, 0.0801, 0.3982], ["H", "2a", 0.2429, 0.8602, 0.7383], ["H", "2a", 0.2645, 0.651, 0.2296], ["H", "2a", 0.3368, 0.4368, 0.5832], ["H", "2a", 0.3685, 0.8974, 0.9104], ["H", "2a", 0.408, 0.5431, 0.391], ["H", "2a", 0.4287, 0.9603, 0.0782], ["H", "2a", 0.419, 0.7848, 0.5077], ["H", "2a", 0.4312, 0.3513, 0.7595], ["B", "2a", 0.2479, 0.2219, 0.9381], ["N", "2a", 0.1467, 0.3867, 0.8847]], "relaxed_in": "r²SCAN+rVV10", "starting_structure": "a measured one from the Crystallography Open Database"}, "values": {"filled_shells": {"C 2p": {"electrons_per_atom": 2.9, "centre_eV": -5.12, "lower_mark_eV": -9.8, "upper_mark_eV": -1.5}, "H 1s": {"electrons_per_atom": 0.7, "centre_eV": -6.3, "lower_mark_eV": -10.3, "upper_mark_eV": -3.4}, "B 2p": {"electrons_per_atom": 1.8, "centre_eV": -4.31, "lower_mark_eV": -9.5, "upper_mark_eV": -1.2}, "N 2p": {"electrons_per_atom": 3.6, "centre_eV": -6.51, "lower_mark_eV": -10.9, "upper_mark_eV": -2.1}}, "shares_within_0.3_eV_of_the_valence_band_top_percent": {"C 2p": 87, "N 2p": 8, "B 2p": 4, "the rest": 1}, "shares_within_0.3_eV_of_the_conduction_band_bottom_percent": {"C 2p": 83, "B 2p": 11, "N 2p": 2, "the rest": 3}, "shares_of_the_highest_filled_state_percent": {"C 2p": 85, "N 2p": 11, "B 2p": 3, "the rest": 1}, "shares_of_the_lowest_empty_state_percent": {"C 2p": 84, "B 2p": 11, "N 2p": 2, "the rest": 3}}, "ground_state": {"method": "r²SCAN+rVV10", "program": "our DFT code", "energy_above_hull_meV_per_atom": 192, "magnetic_order": "none"}, "notes_on_the_results": {"notes": ["What a shell has below the lowest energy that is counted, as in the 2s bands of N, O and F, is left out, so its count can be short. That limit may run through a band here, so the marks and centres of H 1s and N 2p may depend on it.", "The remaining notes are on the crystal's structure and ground state.", "Its volume ends 5% smaller than in the measured structure from which it began. The calculation leaves out thermal and zero-point expansion."]}, "run_times": {"this_property": ["Our DFT code, r²SCAN+rVV10 single point with density of states (72 atoms, 36 k-points, 315-point k-mesh for the density of states): 3.0 min on 16 vCPUs (AMD EPYC)."]}}